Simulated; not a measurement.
{"formula": "Na3Sc2NpS6", "space_group": "C2/m", "property": "effective masses", "method": {"name": "r²SCAN without spin–orbit coupling or phonons, as the bare bands' conductivity masses, averaged over each edge's carriers at 300 K", "program": "The DFT code and BoltzTraP2 26.3.1"}, "notes": ["A carrier's mass is the harmonic mean over directions.", "The distance to the next band is the least at one k-point, among the states within 0.1 eV of the edge.", "The moments are held in their order, which a real crystal may have lost at 300 K. Another order, even of nearly the same energy, can halve or double a heavy mass.", "In reality an actinide's 5f bands are much changed by spin–orbit coupling and by correlation, which are left out, so the figures for any edge that is made of them are only a rough guide.", "The remaining notes are on the crystal's structure and ground state.", "A partly filled 5f shell has several states in r²SCAN, and a calculation can end in one that is up to 0.1 eV per atom above the lowest, with another gap and another ranking of the magnetic orders.", "The ground state's moments on neptunium are the spins alone, without the orbital moments that spin–orbit coupling brings. The real moments on neptunium, and their order, may be quite different, or they may vanish.", "r²SCAN puts the filled 5f levels of neptunium too high and the empty ones too low, so the real gap may be much wider than r²SCAN's.", "The ground state's two gaps alone don't show whether spin–orbit coupling has inverted the bands.", "With spin–orbit coupling a gap in r²SCAN is usually too narrow, unless the bands are inverted, so it needn't be nearer the real one than the gap without.", "r²SCAN can choose the wrong magnetic order, or give one to a crystal that really has none."], "caution": "Some of these results are doubtful; see the notes after them.", "values": {"electron_mass_mₑ": 0.83, "electron_masses_by_direction_mₑ": {"along b": 0.71, "along a": 0.79, "normal to the ab plane": 1.1}, "electron_density_of_states_mass_mₑ": 1.4, "effective_density_of_conduction_states_at_300_K_per_cm3": 4.3e+19, "distance_to_the_next_conduction_band_of_its_spin_eV": 0.03, "hole_mass_mₑ": 7.8, "hole_masses_by_direction_mₑ": {"at 3° from a": 3.2, "at 3° from the normal to the ab plane": 25, "along b": 33}, "hole_density_of_states_mass_mₑ": 7.0, "effective_density_of_valence_states_at_300_K_per_cm3": 4.7e+20, "distance_to_the_next_valence_band_of_its_spin_eV": 0.0}, "structure": {"cell": {"a": 6.711, "b": 11.642, "c": 6.965, "beta": 108.87}, "sites": [["Na", "2a", 0, 0, 0], ["Na", "4g", 0, 0.3352, 0], ["Sc", "4h", 0, 0.1677, 0.5], ["Np", "2d", 0, 0.5, 0.5], ["S", "4i", 0.2227, 0, 0.7227], ["S", "8j", 0.2496, 0.3239, 0.7215]], "relaxed_in": "r²SCAN", "starting_structure": "a calculated one from the Alexandria database"}, "ground_state": {"method": "r²SCAN", "program": "dft", "energy_above_hull_meV_per_atom": 15, "magnetic_order": "antiferromagnetic"}, "notes_on_the_results": {"notes": ["Spin–orbit coupling, which is left out, takes much of r²SCAN's gap, so the real masses may be far from these, and even several times lighter.", "The gap of these bands, 0.79 eV, is well under HSE06's, 1.80, so their edges may be other states than the real ones, or have other shapes.", "The magnetic cell is twice as large as the crystal's primitive cell. That folds the bands, so the next band can be the same one, brought from another wavevector."], "on_the_method": {"known_error": "We have no test on magnets or on bands as narrow as its holes', whose masses depend strongly on the functional, and whose real carriers often hop as small polarons."}}, "run_times": {"this_property": ["r²SCAN single point with band energies, 5 runs (24 atoms, 90 k-points, spin-polarised): from 4.6 min (bands at 263 k-points) to 7.2 min (bands at 38 k-points) on 16 vCPUs (Intel Xeon), summing to 30 min.", "BoltzTraP2, band interpolation and Boltzmann transport (24 atoms, 18 bands, 512 irreducible k-points): 9 s on 4 vCPUs (AMD EPYC).", "Together these used 8.1 vCPU-hours."]}}